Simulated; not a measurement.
{"formula": "BaAg2SiO4", "space_group": "I-42m", "property": "orbital make-up of the electronic states", "method": {"name": "r²SCAN, with Löwdin's projections of the states", "program": "our DFT code", "known_error": "In our tests on 61 crystals, our DFT code and VASP agreed within 0.05 eV on a centre and 1 point on a share nine times in ten, but another choice of orbitals often changes a share by 10 to 60% of itself, and typically moves a centre by 0.1 eV, or by 0.3 for an early metal's d and 0.7 for a metal's p."}, "notes": ["Our DFT code projects the states on free atoms' orbitals, made orthogonal by Löwdin's method, and our own script averages over energy, so counts and shares are approximate.", "A shell's centre is the mean energy of the middle 80% of its filled states, over all its element's atoms, and its marks are the means around their 10% and 90% points. Its count includes its share of the bonds, so a formally empty shell has one too.", "What a shell has below the lowest energy that is counted, as in the 2s bands of N, O and F, is left out, so its count can be short.", "Energies are from the valence-band top, and states are counted down to −12 eV, or −17 for Ba 5p. A shell may have gaps between its marks, so its centre is a mean and needn't be a level. Weight in a distant band can pull a mark far out, and the centre too.", "The shares of the highest filled and the lowest empty state are means over any states that are degenerate with them. Those within 0.3 eV can differ, since a flatter band nearby can outweigh that state.", "The empty d shell of Ba is projected on for the shares, and not for the counts.", "The d shell of Ba is wide enough to take in part of the neighbours' states, so its weight in the filled states can be too high.", "These states are calculated without spin–orbit coupling, which would split Ba 5p.", "The remaining notes are on the crystal's structure and ground state.", "r²SCAN puts Cu's and Ag's filled d levels too high, so such a compound's gap is typically 0.8 to 1.5 eV too narrow, and can close."], "caution": "Some of these results are doubtful; see the notes after them.", "structure": {"cell": {"a": 5.828, "c": 6.917}, "sites": [["Ag", "4d", 0, 0.5, 0.25], ["Ba", "2a", 0, 0, 0], ["Si", "2b", 0, 0, 0.5], ["O", "8i", 0.1639, 0.1639, 0.3643]], "relaxed_in": "r²SCAN", "starting_structure": "a calculated one from the Open Quantum Materials Database"}, "values": {"filled_shells": {"Ag 4d": {"electrons_per_atom": 9.9, "centre_eV": -2.82, "lower_mark_eV": -4.6, "upper_mark_eV": -1.4}, "Ba 5p": {"electrons_per_atom": 5.9, "centre_eV": -12.27, "lower_mark_eV": -12.4, "upper_mark_eV": -11.4}, "Si 3p": {"electrons_per_atom": 0.9, "centre_eV": -5.17, "lower_mark_eV": -5.9, "upper_mark_eV": -2.2}, "O 2p": {"electrons_per_atom": 5.2, "centre_eV": -3.79, "lower_mark_eV": -6.1, "upper_mark_eV": -1.4}}, "shares_within_0.3_eV_of_the_valence_band_top_percent": {"O 2p": 55, "Ag 4d": 42, "Si 3p": 1, "the rest": 2}, "shares_within_0.3_eV_of_the_conduction_band_bottom_percent": {"O 2p": 5, "Ag 4d": 4, "Ba 5d": 2, "the rest": 89}, "shares_of_the_highest_filled_state_percent": {"O 2p": 58, "Ag 4d": 41, "the rest": 1}, "shares_of_the_lowest_empty_state_percent": {"Ag 4d": 5, "Ba 5d": 2, "O 2p": 1, "the rest": 93}}, "ground_state": {"method": "r²SCAN", "program": "our DFT code", "energy_above_hull_meV_per_atom": 65, "magnetic_order": "none"}, "notes_on_the_results": {"notes": ["The highest energy at which Ba 5p holds most of the states is −12.04 eV, and the next band begins 4.45 eV above that.", "The rest of the states lies in shells that aren't named, such as most elements' outer s, or in no orbital, as between the atoms. At the conduction-band bottom it is so large that the named shells are a poor description. Most metals' empty p shells aren't projected on, so their neighbours' counts and shares take in part of that weight."]}, "run_times": {"this_property": ["Our DFT code, r²SCAN single point with density of states, 2 runs (8 atoms, 6×6×6 k-mesh, 14×14×14 k-mesh for the density of states): 21 to 25 s each on 16 vCPUs (Intel Xeon).", "Of these, the runs added for the analysis of the shells (methods run: r²SCAN) used 6.7 vCPU-minutes.", "Of these, the runs added for the analysis of the band edges (methods run: r²SCAN) used 5.6 vCPU-minutes.", "A calculation may also rest on runs that weren't added for it."]}}